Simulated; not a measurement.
{"formula": "Ba2Ta5O9", "space_group": "P4/mmm", "property": "electric field gradients and quadrupole couplings", "method": {"name": "r²SCAN", "program": "dft", "known_error": "In our tests on 74 crystals, 83 quadrupole couplings of various elements lay typically 10% from the measured ones, and within 25% four times in five, though small ones can be far off."}, "notes": ["The gradients are for atoms at rest. Vzz is the tensor's principal value of largest size. A coupling is the size of eQVzz/h, for the isotope's tabulated quadrupole moment Q (Stone, IAEA, INDC(NDS)-0833, 2021). A site's number counts its element's sites in the structure's order.", "Spin–orbit coupling is left out, which can move the gradients at and beside Ta. In our tests it moved some heavy elements' by next to nothing, and Bi's in Bi₂Se₃ by over half."], "caution": "Some of these results are doubtful; see the notes after them.", "values": {"sites": {"Ba": {"Vzz_1e21_V_per_m2": -0.4, "asymmetry": 0.0, "isotope": "137Ba", "quadrupole_coupling_size_MHz": 2.27, "highest_NQR_line_MHz": 1.13}, "Ta1": {"Vzz_1e21_V_per_m2": -26.3, "asymmetry": 0.0, "isotope": "181Ta", "quadrupole_coupling_size_MHz": 2017, "highest_NQR_line_MHz": 432}, "Ta2": {"Vzz_1e21_V_per_m2": -45.9, "asymmetry": 0.12, "isotope": "181Ta", "quadrupole_coupling_size_MHz": 3516, "highest_NQR_line_MHz": 752}, "Ta3": {"Vzz_1e21_V_per_m2": -16.4, "asymmetry": 0.0, "isotope": "181Ta", "quadrupole_coupling_size_MHz": 1261, "highest_NQR_line_MHz": 270}, "O1": {"Vzz_1e21_V_per_m2": -1.66, "asymmetry": 0.0, "Vzz_axis": "along c", "isotope": "17O", "quadrupole_coupling_size_MHz": 1.03, "highest_NQR_line_MHz": 0.309}, "O2": {"Vzz_1e21_V_per_m2": 3.12, "asymmetry": 0.61, "Vzz_axis": "at right angles to c (towards a neighbouring Ta)", "isotope": "17O", "quadrupole_coupling_size_MHz": 1.93, "highest_NQR_line_MHz": 0.544}, "O3": {"Vzz_1e21_V_per_m2": 1.5, "asymmetry": 0.0, "Vzz_axis": "along c (towards a neighbouring Ta)", "isotope": "17O", "quadrupole_coupling_size_MHz": 0.927, "highest_NQR_line_MHz": 0.278}, "O4": {"Vzz_1e21_V_per_m2": 1.41, "asymmetry": 0.38, "Vzz_axis": "at right angles to c (towards a neighbouring Ta)", "isotope": "17O", "quadrupole_coupling_size_MHz": 0.872, "highest_NQR_line_MHz": 0.254}}}, "structure": {"cell": {"a": 4.171, "c": 12.205}, "sites": [["Ba", "2g", 0, 0, 0.169], ["Ta", "1c", 0.5, 0.5, 0], ["Ta", "2e", 0, 0.5, 0.5], ["Ta", "2h", 0.5, 0.5, 0.3385], ["O", "1b", 0, 0, 0.5], ["O", "2f", 0, 0.5, 0], ["O", "2h", 0.5, 0.5, 0.1612], ["O", "4i", 0, 0.5, 0.3259]], "relaxed_in": "r²SCAN", "starting_structure": "a calculated one from the Open Quantum Materials Database"}, "ground_state": {"method": "r²SCAN", "program": "dft", "energy_above_hull_meV_per_atom": 15, "magnetic_order": "none"}, "notes_on_the_results": {"notes": ["By Löwdin's projections, O1's p orbital along the axis of Vzz holds 1.69 electrons, and the two across it 1.63 each on average; O2's p orbital along the axis of Vzz holds 1.61 electrons, and the two across it 1.68 each on average; O3's p orbital along the axis of Vzz holds 1.63 electrons, and the two across it 1.67 each on average. These counts move charge from anions to cations, so they compare only between sites with like neighbours, and to about 0.03 electron. In our tests an imbalance of under 0.2 electron followed the gradient poorly.", "At Ba, Ta1, Ta2 and Ta3, a coarser mesh of k-points may change the gradient by up to a quarter, or by 0.04 × 10²¹ V/m² where it is small."]}, "run_times": {"this_property": ["r²SCAN single point with electric field gradients (16 atoms, 864 k-points): 10 s on 16 vCPUs (AMD EPYC).", "r²SCAN single point with electric field gradients (16 atoms, 432 k-points): 19 s on 4 vCPUs (AMD EPYC).", "r²SCAN single point (16 atoms, 432 k-points): 23 s on 4 vCPUs (AMD EPYC).", "Together these used 5.5 vCPU-minutes."]}}